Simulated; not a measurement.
{"material": "amorphous Ta₇₄Si₂₆ oxide", "nominal_atomic_percent": {"O": 70.33, "Si": 7.72, "Ta": 21.96}, "how_its_cells_were_made": "The learned potential PET-MAD-S 1.6 cooled 6 melts of about 100 atoms (starting temperature 4300 to 4500 K) at 95 to 99 K/ps, with its pressure corrected to DFT's, to 45% of their starting temperature, and then to 300 K in a few ps. VASP, in r²SCAN+rVV10 without spin, then relaxed each glass's atoms and volume at 0 K. Springs kept the hot anions from pairing. So fast a quench leaves more disorder than a real glass has, and the composition may really crystallise or unmix.", "cell": "Number 6 of 6. One cell's values scatter about the glass's.", "atoms_in_the_cell": {"O": 71, "Si": 8, "Ta": 22}, "structure": {"method": "A learned potential's quench, last relaxed in r²SCAN+rVV10 by our DFT code.", "cubic_cell_side_angstrom": 11.624, "positions_angstrom": {"O": [[8.67, 11.53, 9.55], [2.16, 0.22, 5.34], [2.7, 11.18, 0.91], [10.21, 2.08, 9.64], [2.26, 6.17, 9.38], [9.5, 6.42, 3.26], [2.32, 7.54, 2.82], [0.49, 0.32, 10.4], [7.29, 8.94, 6.69], [2.24, 2.0, 0.16], [7.95, 8.33, 2.48], [1.24, 9.95, 3.59], [9.34, 11.01, 1.85], [6.42, 6.98, 0.24], [8.9, 1.99, 6.75], [6.89, 0.35, 2.4], [3.57, 9.58, 10.6], [10.07, 11.33, 4.34], [9.52, 3.74, 0.05], [0.1, 10.36, 0.8], [11.07, 1.79, 0.78], [3.23, 8.52, 5.11], [8.66, 2.05, 1.9], [9.3, 2.01, 4.38], [3.27, 1.89, 3.26], [5.35, 9.44, 1.14], [9.11, 8.5, 4.89], [0.28, 5.96, 2.02], [0.54, 6.53, 7.5], [4.47, 4.3, 11.14], [10.9, 9.83, 9.33], [6.21, 3.53, 1.89], [1.64, 4.82, 0.02], [1.36, 7.77, 0.02], [2.78, 4.76, 2.43], [8.7, 4.19, 9.23], [11.12, 0.31, 7.56], [0.97, 4.08, 4.36], [5.65, 11.3, 10.34], [6.49, 0.17, 7.74], [7.58, 5.19, 4.56], [0.91, 0.78, 2.57], [7.46, 11.62, 4.75], [3.64, 6.75, 0.18], [11.19, 4.52, 9.78], [0.01, 1.91, 5.59], [9.89, 8.81, 0.28], [7.36, 1.63, 11.24], [0.55, 3.99, 7.11], [10.49, 3.82, 2.51], [0.71, 8.94, 6.22], [1.45, 8.67, 9.19], [3.92, 10.55, 3.42], [2.19, 3.55, 9.18], [6.89, 2.83, 4.41], [10.53, 8.82, 2.76], [5.48, 8.51, 3.68], [4.62, 7.29, 9.54], [10.0, 4.46, 5.17], [9.0, 10.66, 6.59], [7.38, 4.17, 7.02], [0.3, 6.8, 4.49], [5.13, 10.22, 5.71], [6.35, 5.13, 9.39], [9.83, 8.2, 7.39], [2.55, 2.96, 5.74], [4.56, 4.37, 4.5], [10.92, 7.24, 9.74], [4.92, 1.0, 0.76], [5.81, 6.16, 2.63], [6.62, 2.51, 8.95]], "Si": [[9.99, 2.86, 1.33], [9.89, 3.59, 10.1], [7.23, 3.99, 8.62], [8.9, 9.02, 6.4], [0.95, 3.19, 5.78], [9.28, 7.99, 3.39], [10.35, 9.83, 1.5], [4.43, 9.44, 4.48]], "Ta": [[2.36, 0.04, 3.64], [6.98, 0.72, 9.55], [8.65, 0.54, 3.27], [6.2, 7.9, 2.03], [6.83, 10.76, 6.27], [1.99, 6.26, 1.49], [10.13, 0.82, 5.91], [0.06, 8.28, 7.81], [0.98, 0.59, 0.7], [6.54, 1.77, 1.27], [0.94, 5.0, 8.66], [10.61, 0.24, 9.3], [2.73, 3.58, 10.95], [2.87, 7.82, 10.26], [1.47, 8.36, 4.42], [2.95, 3.55, 3.94], [5.32, 6.03, 10.71], [6.19, 4.5, 3.57], [10.96, 5.28, 3.69], [4.41, 10.76, 0.2], [11.38, 8.6, 10.76], [8.33, 3.51, 5.48]]}}, "density": {"method": "The volume that VASP's r²SCAN+rVV10 gave after the learned potential's quench.", "known_error": "It was 4% from the measured density (root mean square) in 45 oxide glasses and dense films.", "g_per_cm3": 5.65}, "thermal_conductivity": {"method": "Calculated by the harmonic theory of Allen and Feldman, in r²SCAN+rVV10 without spin, by our plane-wave PAW DFT code. That relaxed the cell's atoms again at its volume, to 0.003 eV/Å, and found its force constants by perturbation theory, at 500 eV and Γ. They were interpolated to 4×4×4 wavevectors, with the long-ranged forces of the Born charges. A mode's diffusivity sums its couplings to the others by the heat flux, and we gave that sum's delta function a Gaussian's standard deviation of 1.2 meV, which is four spacings of the lower half of the modes. The modes have Bose–Einstein statistics, and the structure is frozen at every temperature. Anharmonicity, the long free paths of sound waves, any electrons' heat and a film's interfaces are left out.", "known_error": "It usually reads low, and it failed its check on films. For about 55 bulk oxide glasses at room temperature, it gave a median 0.8 of the measured value, and 0.65 to 1.1 for eight in ten. About a quarter of those were measured as diffusivities, which we multiplied by our own heat capacities. For 19 oxide and nitride films the median was 0.8 too, but that range was 0.5 to 1.6, and it predicted the changes between one laboratory's films no better than assuming none. In–Zn and In–Ga–Zn oxides read 0.45 to 0.75, and no oxide of Hf or Zr could be checked. Other temperatures are nearly unchecked, and the cold values can be much lower still, as Si₃N₄'s was at 100 K.", "at_300_k_w_per_m_k": 0.574, "along_x_y_and_z_at_300_k_w_per_m_k": [0.503, 0.608, 0.611], "by_temperature_w_per_m_k": {"100 K": 0.316, "150 K": 0.413, "200 K": 0.482, "250 K": 0.534, "300 K": 0.574, "400 K": 0.63, "500 K": 0.665, "600 K": 0.687}}, "dielectric_response": {"method": "Perturbation theory in r²SCAN+rVV10 by our DFT code, on a shifted 2×2×2 mesh, with the ions' part from the harmonic modes at Γ. One soft mode can dominate that part in a cell.", "known_error": "These weren't themselves checked against measurements. In 356 oxide cells both constants were a median 2% above those of a method in VASP, whose static constant erred by about 25% against measured oxides. That one was 1.6 to 1.8 times too high for five of nine films with much La or Zr, and only 0.4 to 0.6 of the four highest measured constants, those of Nb₂O₅, SrTa₂O₆, LaLuO₃ and a bismuth borate.", "electronic_dielectric_constant": 3.35, "static_dielectric_constant": 11.0, "mean_born_charges_e": {"O": -2.18, "Si": 3.89, "Ta": 5.62}}, "run_times": ["r²SCAN+rVV10 relaxation, perturbation theory with a field and Allen–Feldman sums in our DFT code (101 atoms): 626 s on 16 vCPUs (AMD EPYC)."]}